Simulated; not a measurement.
{"formula": "V", "space_group": "Im-3m", "property": "a first look at the mean thermal expansion and, from orthorhombic up, each axis's", "method": {"name": "quasi-harmonic phonons in a learned potential, starting from the crystal as relaxed in r²SCAN", "program": "the learned potential PET-OMAD", "settings": {"potential": "PET-OMAD"}, "run_in": "PET-OMAD", "by_quantity": ["bulk modulus: PET-OMAD, Reuss's bound at 300 K, on a structure that the potential relaxed and DFT didn't", "Grüneisen parameter, linear thermal expansion: PET-OMAD, quasi-harmonic to first order, on a structure that the potential relaxed and DFT didn't, at 300 K", "heat capacity: PET-OMAD, quasi-harmonic to first order, at constant pressure, on a structure that the potential relaxed and DFT didn't, at 300 K", "mean linear thermal expansion: PET-OMAD, quasi-harmonic to first order, on a structure that the potential relaxed and DFT didn't"], "in_general": "The potential, not DFT, relaxes the crystal, whose phonons are calculated with it pulled and pushed. Grüneisen's relation gives the expansion, at the volume of 0 K. A potential's phonons can change erratically with strain. Which axis expands most is often wrong. The potential gives the forces and stresses. Our own scripts relax the crystal and take its compliance and force constants by finite differences, phonopy interpolates those, and the scripts sum over the modes.", "caveats": ["This first-order formula was chosen here over the full quasi-harmonic one because it matched measured expansions better, and this crystal may have been among those compared."]}, "values": {"mean_linear_thermal_expansion_at_300_K_by_a_learned_potential_in_10⁻⁶/K": 8.6, "mean_linear_thermal_expansion_from_300_to_1000_K_by_a_learned_potential_in_10⁻⁶/K": 9.0, "mean_Grüneisen_parameter_at_300_K_by_a_learned_potential": 1.38, "thermal_pressure_coefficient_at_300_K_by_a_learned_potential_in_MPa/K": 4.15, "Reuss_bulk_modulus_at_300_K_by_a_learned_potential_in_GPa": "159.4 (and 162.5 at 0 K without vibrations)", "heat_capacity_at_constant_pressure_at_300_K_by_a_learned_potential_in_J/(K·mol_of_atoms)": 23.8, "thermal_expansion_along_a_at_300_K_by_a_learned_potential_in_10⁻⁶/K": 8.6, "thermal_expansion_along_b_at_300_K_by_a_learned_potential_in_10⁻⁶/K": 8.6, "thermal_expansion_along_c_at_300_K_by_a_learned_potential_in_10⁻⁶/K": 8.6}, "structure": {"cell": {"a": 2.982}, "sites": [["V", "2a", 0, 0, 0]], "relaxed_in": "r²SCAN", "starting_structure": "a measured one from the Crystallography Open Database"}, "notes_on_the_results": {"notes": ["Thermal expansion, quasi-harmonic to first order, in the learned potential PET-OMAD, which learned PBEsol. The potential itself relaxed the crystal, to 12.94 Å³ per atom, and every value here is for that structure, which DFT didn't relax. The phonons are on a dense mesh, with the crystal pulled and pushed a little. It leaves out electrons, spins, defects, melting and other changes of phase, and any anharmonicity beyond the modes' shift with strain.", "At 300 K the mean linear coefficient is 8.6 × 10⁻⁶/K. The mean coefficient is 5.4 at 100 K, 7.9 at 200 K, 8.8 at 400 K, 9.0 at 500 K, 9.1 at 700 K, 9.1 at 1000 K and 9.1 at 1300 K, and averages 9.0 from 300 to 1000 K. The modes and the stiffness are kept as at 0 K, so a real crystal's coefficient usually rises further when hot.", "At 300 K the coefficient is the mean Grüneisen parameter, 1.38, times the heat capacity, 3.01 J/(K cm³), over three times the bulk modulus, 161.2 GPa by Reuss's bound, all at the volume that zero-point motion gives at 0 K. The first two multiply to the thermal pressure coefficient, by which the pressure rises at fixed volume: 4.15 MPa/K.", "The lowest third of the modes, at 106 cm⁻¹ on average, have a Grüneisen parameter of 0.89, and add 1.9 × 10⁻⁶/K to the mean coefficient. For the middle third (166 cm⁻¹) those are 1.50 and 3.1, and for the highest (224 cm⁻¹) 1.78 and 3.5.", "Zero-point motion changes the static crystal's volume by +0.36%, and warming to 300 K by a further +0.52%. That takes the bulk modulus from the static crystal's 162.5 GPa to 159.4. The heat capacity at 300 K is 23.6 J/(K·mol of atoms) at constant volume, and 23.8 at constant pressure."]}, "run_times": {"this_calculation": ["The learned potential PET-OMAD, relaxation (1 atom): 10 s on 4 vCPUs (AMD EPYC).", "The learned potential PET-OMAD, relaxation, and quasi-harmonic phonons in supercells (1-atom unit cell): 25 s on 4 vCPUs (AMD EPYC).", "Together these used 2.3 vCPU-minutes."]}}